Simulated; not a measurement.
{"formula": "Y2Al3Ge2", "space_group": "C2/m", "property": "plasma frequency and Fermi velocity", "method": {"name": "r²SCAN", "program": "The DFT code and BoltzTraP2 26.3.1", "known_error": "In our tests on 28 metals, its plasma frequencies missed the measured ones by 13% in the median and were mostly too high, most of all in the magnets Fe and FeSn, at 1.7 and 2.6 times the measured."}, "notes": ["BoltzTraP2 interpolated the bands from 1063 irreducible k-points. The sums over the Fermi surface are at 300 K, without spin–orbit coupling. The plasma frequency is Drude's, unscreened. All electrons are taken to have one mean free path λ, which isn't calculated. Correlations that make electrons heavier are left out."], "values": {"plasma_frequency_eV": 4.35, "rms_fermi_velocity_1e5_m_per_s": 7.1, "resistivity_times_mean_free_path_1e-16_ohm_m2": 19.4, "lowest_plasma_frequency_eV": 3.82, "highest_plasma_frequency_eV": 4.9, "resistivity_times_mean_free_path_along_best_axis_1e-16_ohm_m2": 16.2, "resistivity_times_mean_free_path_along_worst_axis_1e-16_ohm_m2": 23.5}, "structure": {"cell": {"a": 10.268, "b": 4.056, "c": 6.75, "beta": 100.3}, "sites": [["Y", "4i", 0.3829, 0, 0.6834], ["Al", "2a", 0, 0, 0], ["Al", "4i", 0.3042, 0, 0.124], ["Ge", "4i", 0.0989, 0, 0.6421]], "relaxed_in": "r²SCAN", "starting_structure": "a calculated one from the Alexandria database"}, "ground_state": {"method": "r²SCAN", "program": "dft", "energy_above_hull_meV_per_atom": 37, "magnetic_order": "none"}, "notes_on_the_results": {"notes": ["The plasma frequency is 4.90 eV along [101], 4.27 along b and 3.82 at 24° from [10−1], with a root mean square of 4.35. On their own k-mesh, these sums have 0.28 states per eV and atom at the Fermi level.", "The resistivity times λ is 16.2 × 10⁻¹⁶ Ω m² along [101], 20.0 along b and 23.5 at 23° from [10−1], with a harmonic mean of 19.4."]}, "run_times": {"this_property": ["r²SCAN single point with band energies, 5 runs (7 atoms, 360 k-points): from 8 s (bands at 164 k-points) to 17 s (bands at 1,063 k-points) on 16 vCPUs (AMD EPYC), summing to 50 s.", "BoltzTraP2, band interpolation and Boltzmann transport, 3 runs (7 atoms): from 5 s (3 bands, 164 irreducible k-points) to 9 s (4 bands, 1,063 irreducible k-points) on 4 vCPUs (Intel Xeon), summing to 20 s.", "Together these used 15 vCPU-minutes."]}}